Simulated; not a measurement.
{"formula": "Mg2Ga3", "space_group": "P4/mbm", "property": "electric field gradients and quadrupole couplings", "method": {"name": "r²SCAN", "program": "dft", "known_error": "In our tests on 74 crystals, 83 quadrupole couplings of various elements lay typically 10% from the measured ones, and within 25% four times in five, though small ones can be far off."}, "notes": ["The gradients are for atoms at rest. Vzz is the tensor's principal value of largest size. A coupling is the size of eQVzz/h, for the isotope's tabulated quadrupole moment Q (Stone, IAEA, INDC(NDS)-0833, 2021). A site's number counts its element's sites in the structure's order."], "caution": "Some of these results are doubtful; see the notes after them.", "values": {"sites": {"Mg": {"Vzz_1e21_V_per_m2": 0.79, "asymmetry": 0.32, "isotope": "25Mg", "quadrupole_coupling_size_MHz": 3.78, "highest_NQR_line_MHz": 1.11}, "Ga1": {"Vzz_1e21_V_per_m2": 5.19, "asymmetry": 0.0, "Vzz_axis": "along c", "isotope": "69Ga", "quadrupole_coupling_size_MHz": 21.5, "highest_NQR_line_MHz": 10.7}, "Ga2": {"Vzz_1e21_V_per_m2": 3.05, "asymmetry": 0.21, "Vzz_axis": "at right angles to c", "isotope": "69Ga", "quadrupole_coupling_size_MHz": 12.6, "highest_NQR_line_MHz": 6.36}}}, "structure": {"cell": {"a": 6.686, "c": 4.24}, "sites": [["Mg", "4g", 0.1706, 0.6706, 0], ["Ga", "2b", 0, 0, 0.5], ["Ga", "4h", 0.3656, 0.8656, 0.5]], "relaxed_in": "r²SCAN", "starting_structure": "a calculated one from the Alexandria database"}, "ground_state": {"method": "r²SCAN", "program": "dft", "energy_above_hull_meV_per_atom": 59, "magnetic_order": "none"}, "notes_on_the_results": {"notes": ["At Ga2, a coarser mesh of k-points changes the gradient by 9%.", "By Löwdin's projections, Ga1's p orbital along the axis of Vzz holds 0.92 electrons, and the two across it 0.81 each on average; Ga2's p orbital along the axis of Vzz holds 0.78 electrons, and the two across it 1.00 each on average. These counts move charge from anions to cations, so they compare only between sites with like neighbours, and to about 0.03 electron. In our tests such counts followed large changes of a gradient, but not always those of about 10%.", "At Mg, a coarser mesh of k-points may change the gradient by up to a quarter, or by 0.04 × 10²¹ V/m² where it is small."]}, "run_times": {"this_property": ["r²SCAN single point with electric field gradients (10 atoms, 2,106 k-points): 14 s on 16 vCPUs (AMD EPYC).", "r²SCAN single point with electric field gradients (10 atoms, 980 k-points): 26 s on 4 vCPUs (AMD EPYC).", "r²SCAN single point (10 atoms, 448 k-points): 21 s on 4 vCPUs (AMD EPYC).", "Together these used 6.9 vCPU-minutes."]}}